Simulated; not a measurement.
{"formula": "LaMnAsO", "space_group": "P4/nmm", "property": "lattice thermal conductivity", "of": {"temperature_K": 600}, "method": {"name": "the phonons' Boltzmann equation with three-phonon, four-phonon and isotope scattering but none by spins, and wave-like tunnelling between branches, on forces from r²SCAN", "program": "The DFT code, phono3py 4.13 and FourPhonon 1.3, with our own scripts for the force constants", "known_error": "In our test of r²SCAN near 300 K on 44 crystals that are bonded in three dimensions, it lay typically 13% above single crystals' measured values and 50% above polycrystals', and one in ten was off by a factor of 2. None of those was a metal or a magnet, or held hydrogen."}, "notes": ["The crystal is taken as perfectly ordered, and any mixing of its elements on one kind of site, as in a solid solution, would usually lower the conductivity, and greatly if their masses differ widely.", "The conductivity is a mean over directions, for the perfect lattice as it is at 0 K, whether or not that survives to this temperature.", "The force constants were fitted to the forces in 90 randomly displaced supercells, with Born charges found by perturbation theory with PBEsol+U, on the crystal as relaxed in that, with a U of 3.9 eV on Mn.", "The forces are those of the antiferromagnetic state that was calculated, at 0 K. Heat that the spins carry is left out, and so is their scattering of phonons. That scattering would lower the lattice's part, above all where the spins are disordered. In our test at 300 K, MnF₂, MnO and MnTe, and NiO and Fe₂O₃ with a U, came out at 0.7 to 1.4 times their measured conductivities, but Cr₂O₃ at 3.4 times.", "The strongest bonds set the cubic forces' share, which says little of a loosely held atom.", "The carriers' medians are weighted by the heat that each mode carries, and that of the free path needn't be the product of the other two. These medians follow whichever modes still carry the heat, so more scattering can raise them.", "The carriers' speed along a direction is only its part that way, and the figures that name no direction are of the mean.", "Branches are counted from the lowest at each wavevector.", "The phonons' mesh has 1,183 wavevectors, and a listed mode's share of the heat is that of all its equivalent wavevectors together. The modes nearest Γ also stand for the longer waves that the mesh misses, so their shares, and those of the lowest frequencies, depend on the mesh.", "Tunnelling between branches is in the conductivity, and is left out of the shares of the heat and of the medians.", "The grains' walls are taken to scatter every phonon. The values by axis within one grain have the bulk crystal's tunnelling.", "The heat capacity and the diffusivity too are the vibrations' alone.", "Wavevectors q are in the reciprocal axes of the conventional cell.", "The remaining notes are on the crystal's structure and ground state.", "r²SCAN can choose the wrong magnetic order, or give one to a crystal that really has none."], "caution": "The crystal's structure or ground state is in some doubt; see the notes after the results.", "values": {"conductivity_W_per_m_K": 5.1, "conductivity_by_axis_W_per_m_K": {"a": 6.3, "b": 6.3, "c": 2.5}, "isotopically_pure_conductivity_W_per_m_K": 5.1, "conductivity_in_100_nm_grains_W_per_m_K": 3.6, "conductivity_by_axis_within_one_100_nm_grain_W_per_m_K": {"a": 4.8, "b": 4.8, "c": 1.4}, "frequency_below_which_heat_is_carried_in_100_nm_grains_cm-1": {"50%": 76, "90%": 323}, "percent_of_heat_by_the_lowest_three_branches_in_100_nm_grains": 52, "lattice_thermal_diffusivity_mm2_per_s": 2.4, "isochoric_heat_capacity_MJ_per_m3_K": 2.1, "heat_carriers": {"median_free_path_nm": 18, "median_speed_km_per_s": 2.4, "median_lifetime_ps": 7.9, "percent_of_heat_capacity_that_carries_half_the_heat": 2.3}, "heat_carriers_along_the_best_direction": {"median_speed_km_per_s": 1.8, "median_lifetime_ps": 6.6, "percent_of_heat_capacity_that_carries_half_the_heat": 2.1}, "heat_carriers_along_the_worst_direction": {"median_speed_km_per_s": 1.9, "median_lifetime_ps": 28, "percent_of_heat_capacity_that_carries_half_the_heat": 0.18}, "frequency_below_which_heat_is_carried_cm-1": {"50%": 63, "90%": 221}, "percent_of_heat_by_frequency_cm-1": {"0 to 50": 40, "50 to 100": 35, "100 to 150": 11, "150 to 200": 3, "200 to 250": 1, "250 to 300": 1, "300 to 350": 4, "over 350": 5}, "percent_of_heat_by_branch": {"1": 18, "2": 22, "3": 24, "4": 5, "5": 7, "6": 3, "7 to 24": 20}, "modes_that_carry_the_most_heat": [{"branch": 3, "at": "q = (1/13, 0, 0)", "equivalent_wavevectors": 4, "frequency_cm-1": 31, "speed_km_per_s": 4.9, "lifetime_ps": 67, "percent_of_heat": 5.8}, {"branch": 3, "at": "q = (0, 0, 1/7)", "equivalent_wavevectors": 2, "frequency_cm-1": 21, "speed_km_per_s": 3.9, "lifetime_ps": 170, "percent_of_heat": 3.7}, {"branch": 1, "at": "q = (1/13, 0, 1/7)", "equivalent_wavevectors": 8, "frequency_cm-1": 20, "speed_km_per_s": 2.4, "lifetime_ps": 69, "percent_of_heat": 2.4}, {"branch": 2, "at": "q = (1/13, 0, 0)", "equivalent_wavevectors": 4, "frequency_cm-1": 18, "speed_km_per_s": 2.9, "lifetime_ps": 72, "percent_of_heat": 2.2}, {"branch": 2, "at": "q = (1/13, 1/13, 0)", "equivalent_wavevectors": 4, "frequency_cm-1": 27, "speed_km_per_s": 3.0, "lifetime_ps": 82, "percent_of_heat": 2.2}, {"branch": 3, "at": "q = (1/13, 0, 1/7)", "equivalent_wavevectors": 8, "frequency_cm-1": 36, "speed_km_per_s": 4.4, "lifetime_ps": 17, "percent_of_heat": 1.9}, {"branch": 3, "at": "q = (1/13, 1/13, 0)", "equivalent_wavevectors": 4, "frequency_cm-1": 42, "speed_km_per_s": 4.5, "lifetime_ps": 26, "percent_of_heat": 1.6}, {"branch": 2, "at": "q = (2/13, 1/13, 1/7)", "equivalent_wavevectors": 16, "frequency_cm-1": 43, "speed_km_per_s": 2.7, "lifetime_ps": 21, "percent_of_heat": 1.4}], "heat_capacity_weighted_anharmonic_linewidth_percent_of_frequency": 2.6, "cubic_forces_at_classical_thermal_displacements_percent_of_harmonic": 24, "four_phonon_percent_of_heat_carrying_phonons_scattering": 11, "tunnelling_percent_of_conductivity": 3}, "structure": {"origin_choice": 2, "cell": {"a": 4.118, "c": 9.075}, "sites": [["La", "2c", 0.25, 0.25, 0.3675], ["Mn", "2a", 0.75, 0.25, 0], ["As", "2c", 0.25, 0.25, 0.835], ["O", "2b", 0.75, 0.25, 0.5]], "relaxed_in": "r²SCAN", "starting_structure": "a calculated one from the Open Quantum Materials Database"}, "ground_state": {"method": "r²SCAN", "program": "dft", "energy_above_hull_meV_per_atom": 0, "magnetic_order": "antiferromagnetic"}, "notes_on_the_results": {"notes": ["The conductivity would be 15% higher without four-phonon scattering, and 5% lower in the relaxation-time approximation.", "Our own correction for the longest sound waves, which phono3py's mesh samples poorly, gives 10% of the conductivity.", "Tunnelling isn't calculated again for the mean values without four-phonon scattering, with one isotope of each element and in grains, but is held at 0.13 W/(m K).", "By the fitted force constants, the lowest optical mode at Γ is 62 cm⁻¹, moving the atoms mostly perpendicular to c, with 42% of its kinetic energy on La, 28% on As and 27% on Mn; and the lowest mode of the waves that double the cell, at Z, is 38 cm⁻¹, moving the atoms mostly perpendicular to c, with 91% of its kinetic energy on La. Under 40 cm⁻¹ the fit can be off by tens of cm⁻¹, and can hide a weak instability.", "A separate calculation of its harmonic spectrum, by frozen waves, found no imaginary mode at its own wavevectors.", "The remaining notes are on the crystal's structure and ground state.", "Without a U, the gap in r²SCAN of a compound with moments on an open d shell can be several times too narrow."]}, "run_times": {"this_property": ["Drawing of randomly displaced supercells: 1 s on 4 vCPUs (AMD EPYC).", "r²SCAN single point, 80 runs (spin-polarised): from 14 s (32 atoms, 2×2×2 k-mesh) to 70 s (40 atoms, 3×3×3 k-mesh) on 16 vCPUs (AMD EPYC), summing to 31 min.", "r²SCAN single point, 14 runs (24 atoms, 12 k-points, spin-polarised): 44 to 58 s each on 4 vCPUs (AMD EPYC), summing to 12 min.", "PBEsol+U single point, 2 runs (8 atoms, spin-polarised): 11 s (64 k-points) and 21 s (256 k-points) on 4 vCPUs (AMD EPYC).", "PBEsol+U relaxation (8 atoms, 64 k-points, spin-polarised, 5 steps): 17 s on 4 vCPUs (AMD EPYC).", "PBEsol+U single point with band energies, 2 runs (8 atoms, 256 k-points, spin-polarised): 12 s (bands at 3 k-points) and 25 s (bands at 63 k-points) on 4 vCPUs (AMD EPYC).", "PBEsol+U DFPT permittivity and Born charges with their ground state (8 atoms, 144 k-points, 640-point k-mesh for the field's response in a reduced basis, 1,400-point k-mesh for the sum of the electric susceptibility, spin-polarised): 3.4 min on 16 vCPUs (AMD EPYC).", "phono3py and FourPhonon, phonon Boltzmann transport with three-phonon scattering and randomly sampled four-phonon processes, after a fit of force constants to given forces (8 atoms, 1,183 three-phonon q-points): 2.1 min on 16 vCPUs (AMD EPYC).", "Together these used 11 vCPU-hours."]}}